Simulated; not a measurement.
{"pair": "Si–Nb", "atomic_numbers": [14, 41], "series": ["Short-range repulsion between Si and another atom", "Short-range repulsion between Nb and another atom"], "about": "The energy of two neutral atoms as they're pushed together, over that of the separate atoms in the same method. It sets how an ion scatters and slows in plasma etching, sputtering and implantation. Each value is that of the lowest electronic state found with the nuclei at rest. A real collision can be too fast to stay in that state, and can eject electrons, and in a solid the neighbours change the last few eV.", "method": "All-electron calculations in PySCF, spin-unrestricted, with scalar relativity (spin-free X2C), Gaussian nuclei, density fitting and no spin–orbit coupling. The basis is Dyall's uncontracted all-electron triple-zeta one, to which we added even-tempered diffuse functions, and d and f functions in its gaps. It has no counterpoise correction. Of the functionals, r²SCAN is the main one, and only ωB97M-V has a term for dispersion.", "search": "At each distance r²SCAN searched the spins and the numbers of filled σ, π, δ and φ orbitals, in the like double-zeta basis, with real orbitals and the symmetry C2v. It moved one electron at a time, tried the neighbouring distances' configurations and orbitals, and tried opposite spins on the two atoms. The other methods ranked up to twelve of its configurations within 2 eV of its lowest, in that basis. Its own lowest few and each of theirs were then run in the triple-zeta basis, where each method gives its lowest. They all start from r²SCAN's orbitals, so they can miss a state that it puts higher or lacks, as where Hartree–Fock would part the two spins further, or slide into another of the same symmetry. No solution's stability was tested, so one may be a saddle point, and too high. For each free atom, up to eight within 2 eV were run in every method. A d-block atom was also run from every high-spin filling of its s and d orbitals, and of their hybrids. Under about 100 eV, Hartree–Fock then made a like search of its own for the pair, and gives the lower of its two results. MP2 and CCSD(T) weren't run on that search's states.", "correlated_methods": "CCSD(T) is unrestricted MP2 in the triple-zeta basis, plus the difference between CCSD(T) and MP2 in the double-zeta one, without its highest empty orbitals. For the pair it's the lowest over the configurations that are lowest in r²SCAN, ωB97M-V or MP2. A run with an amplitude over 0.6 has broken down, and isn't counted, for the pair or for an atom. CCSD(T) also needs the same Hartree–Fock determinant in both bases. So under 100 eV it isn't given where a jump in the difference between their MP2 correlation energies suggests otherwise, as at about 0.2% of points. MP2 and CCSD(T) correlate the outer 35 of the 55 electrons, and are given only at distances where a gap still lies between those and the rest. In MP2 tests of four heavy pairs that freeze shallow shells, that raised the repulsion by up to 4% at 20 to 110 eV, and by up to 16% at a few eV.", "formulas": "ZBL, Kr–C and Molière aren't calculations of this pair. They're the general screened Coulomb formulas that simulators of sputtering and implantation use, with the last two on Firsov's screening length, as in SDTrimSP's manual (Mutzke et al., report IPP 2019-02).", "numerical_checks": "A sample of 89 pairs was searched again, about twice as widely. Atoms with open d shells are the hardest to search, and there is one such atom in 39 of those pairs, and two in 14. Of the sample's 1845 distances, the second search was over 0.05 eV lower at 5 (at worst by 0.08 eV, for Mg–La at 2.2 Å, or 4% of its energy of 2.11 eV), and the first at 4 (at worst by 0.12 eV, for Br–Zr at 2 Å, or 7.1% of its energy of -1.67 eV). At 24 test geometries of 12 pairs, a much finer grid, exact integrals on the same density, and dropping fewer nearly dependent functions each moved r²SCAN's repulsion by at most 0.004 eV, and at most 0.7%.", "lab_check": "This sort of pair hasn't been checked against measurements, which we have only for pairs of noble gases. Pairs of noble gases missed our check against 26 curves of 14 pairs, which were fitted to the scattering of fast beams between 1954 and 1974, and mostly come from one review (Leonas, Sov. Phys. Usp. 15, 266 (1973)). At the middles of those curves, from 0.4 to 78 eV, r²SCAN's closest approach is off by a mean 5.4% (the mark was 5%, the signed mean is +3.7% and the worst 13%), CCSD(T)'s by 5.4% and the ZBL formula's by 9.7%. In its changes between pairs, of a mean 0.61 Å, r²SCAN is off by 21% (the mark was a third), with the right sign in 219 of the 222 over 0.1 Å.", "free_atoms_in_r²SCAN": {"Si": {"spin": 2, "highest_filled_level_eV": -4.9}, "Nb": {"spin": 5, "highest_filled_level_eV": -3.63}}, "energies_eV": [{"distance_Å": 0.2, "r²SCAN": 10557.5, "LDA": 10537.7, "PBE0": 10554.0, "ωB97M-V": 10558.3, "Hartree–Fock": 10572.6, "ZBL": 10390.5, "Kr–C": 10301.4, "Molière": 9997.7}, {"distance_Å": 0.25, "r²SCAN": 6473.8, "LDA": 6458.3, "PBE0": 6471.0, "ωB97M-V": 6474.4, "Hartree–Fock": 6484.3, "MP2": 6475.9, "CCSD(T)": 6477.5, "ZBL": 6423.0, "Kr–C": 6428.6, "Molière": 6369.5}, {"distance_Å": 0.3, "r²SCAN": 4222.0, "LDA": 4208.9, "PBE0": 4219.8, "ωB97M-V": 4222.6, "Hartree–Fock": 4231.1, "MP2": 4223.1, "CCSD(T)": 4224.6, "ZBL": 4201.3, "Kr–C": 4245.0, "Molière": 4333.2}, {"distance_Å": 0.35, "r²SCAN": 2912.9, "LDA": 2901.0, "PBE0": 2911.1, "ωB97M-V": 2913.5, "Hartree–Fock": 2922.0, "MP2": 2913.9, "CCSD(T)": 2915.4, "ZBL": 2865.7, "Kr–C": 2917.4, "Molière": 3086.1}, {"distance_Å": 0.4, "r²SCAN": 2099.7, "LDA": 2088.9, "PBE0": 2098.4, "ωB97M-V": 2100.3, "Hartree–Fock": 2109.9, "MP2": 2100.8, "CCSD(T)": 2102.5, "ZBL": 2019.8, "Kr–C": 2066.7, "Molière": 2271.0}, {"distance_Å": 0.45, "r²SCAN": 1534.9, "LDA": 1525.7, "PBE0": 1533.8, "ωB97M-V": 1535.2, "Hartree–Fock": 1544.1, "MP2": 1534.7, "CCSD(T)": 1536.4, "ZBL": 1461.7, "Kr–C": 1499.8, "Molière": 1711.5}, {"distance_Å": 0.5, "r²SCAN": 1119.4, "LDA": 1112.0, "PBE0": 1118.4, "ωB97M-V": 1119.4, "Hartree–Fock": 1125.8, "MP2": 1118.2, "CCSD(T)": 1119.4, "ZBL": 1081.0, "Kr–C": 1110.5, "Molière": 1313.0}, {"distance_Å": 0.6, "r²SCAN": 629.5, "LDA": 624.0, "PBE0": 629.0, "ωB97M-V": 629.5, "Hartree–Fock": 634.9, "MP2": 628.2, "CCSD(T)": 629.2, "ZBL": 622.4, "Kr–C": 638.9, "Molière": 802.2}, {"distance_Å": 0.7, "r²SCAN": 386.1, "LDA": 381.5, "PBE0": 385.7, "ωB97M-V": 386.0, "Hartree–Fock": 391.5, "MP2": 385.1, "CCSD(T)": 385.9, "ZBL": 377.5, "Kr–C": 386.7, "Molière": 507.2}, {"distance_Å": 0.8, "r²SCAN": 250.7, "LDA": 246.5, "PBE0": 250.4, "ωB97M-V": 250.5, "Hartree–Fock": 256.4, "MP2": 250.0, "CCSD(T)": 250.8, "ZBL": 237.9, "Kr–C": 243.3, "Molière": 328.2}, {"distance_Å": 0.9, "r²SCAN": 165.3, "LDA": 161.6, "PBE0": 165.0, "ωB97M-V": 165.0, "Hartree–Fock": 170.8, "MP2": 164.8, "CCSD(T)": 165.4, "ZBL": 154.5, "Kr–C": 157.7, "Molière": 216.0}, {"distance_Å": 1.0, "r²SCAN": 107.2, "LDA": 103.9, "PBE0": 106.9, "ωB97M-V": 106.9, "Hartree–Fock": 112.4, "MP2": 106.5, "CCSD(T)": 107.3, "ZBL": 102.8, "Kr–C": 104.6, "Molière": 143.9}, {"distance_Å": 1.1, "r²SCAN": 68.49, "LDA": 65.74, "PBE0": 68.27, "ωB97M-V": 68.37, "Hartree–Fock": 72.73, "MP2": 67.93, "CCSD(T)": 68.59, "ZBL": 69.78, "Kr–C": 70.59, "Molière": 96.92}, {"distance_Å": 1.2, "r²SCAN": 43.14, "LDA": 40.81, "PBE0": 43.03, "ωB97M-V": 43.03, "Hartree–Fock": 47.17, "MP2": 42.62, "CCSD(T)": 43.28, "ZBL": 48.23, "Kr–C": 48.33, "Molière": 65.81}, {"distance_Å": 1.3, "r²SCAN": 27.0, "LDA": 24.99, "PBE0": 26.98, "ωB97M-V": 26.9, "Hartree–Fock": 30.96, "MP2": 26.42, "CCSD(T)": 27.16, "ZBL": 33.86, "Kr–C": 33.45, "Molière": 45.0}, {"distance_Å": 1.4, "r²SCAN": 16.69, "LDA": 14.9, "PBE0": 16.68, "ωB97M-V": 16.56, "Hartree–Fock": 20.44, "MP2": 16.11, "CCSD(T)": 16.78, "ZBL": 24.13, "Kr–C": 23.36, "Molière": 30.95}, {"distance_Å": 1.5, "r²SCAN": 9.961, "LDA": 8.332, "PBE0": 9.988, "ωB97M-V": 9.818, "Hartree–Fock": 13.2, "MP2": 9.492, "CCSD(T)": 10.33, "ZBL": 17.42, "Kr–C": 16.43, "Molière": 21.4}, {"distance_Å": 1.6, "r²SCAN": 5.242, "LDA": 3.847, "PBE0": 5.332, "ωB97M-V": 5.182, "Hartree–Fock": 8.419, "MP2": 4.956, "CCSD(T)": 5.298, "ZBL": 12.74, "Kr–C": 11.62, "Molière": 14.86}, {"distance_Å": 1.8, "r²SCAN": -0.033, "LDA": -1.31, "PBE0": 0.09, "ωB97M-V": 0.146, "Hartree–Fock": 3.086, "MP2": -0.14, "CCSD(T)": 0.007, "ZBL": 7.04, "Kr–C": 5.901, "Molière": 7.248}, {"distance_Å": 2.0, "r²SCAN": -2.151, "LDA": -3.339, "PBE0": -1.999, "ωB97M-V": -1.86, "Hartree–Fock": 0.662, "MP2": -2.807, "CCSD(T)": -2.106, "ZBL": 4.044, "Kr–C": 3.039, "Molière": 3.58}], "closest_approach": {"about": "The turning point of a head-on collision with that energy in the centre-of-mass frame, by interpolating each method's energies.", "values": [{"energy_eV": 1, "distance_Å": {"r²SCAN": 1.744, "LDA": 1.689, "PBE0": 1.749, "ωB97M-V": 1.75, "Hartree–Fock": 1.953, "MP2": 1.742, "CCSD(T)": 1.745, "ZBL": 2.558, "Kr–C": 2.342, "Molière": 2.369}, "formulas'_errors_in_%_of_r²SCAN's_distance": {"ZBL": 46.7, "Kr–C": 34.3, "Molière": 35.8}, "of_the_methods_but_Hartree–Fock": {"spread_in_%_of_r²SCAN's_distance": 3.5, "against_ZBL": "all stop the atoms closer together"}}, {"energy_eV": 3, "distance_Å": {"r²SCAN": 1.665, "LDA": 1.624, "PBE0": 1.669, "ωB97M-V": 1.666, "Hartree–Fock": 1.805, "MP2": 1.661, "CCSD(T)": 1.666, "ZBL": 2.113, "Kr–C": 2.004, "Molière": 2.051}, "formulas'_errors_in_%_of_r²SCAN's_distance": {"ZBL": 26.9, "Kr–C": 20.4, "Molière": 23.1}, "of_the_methods_but_Hartree–Fock": {"spread_in_%_of_r²SCAN's_distance": 2.7, "against_ZBL": "all stop the atoms closer together"}}, {"energy_eV": 10, "distance_Å": {"r²SCAN": 1.499, "LDA": 1.471, "PBE0": 1.5, "ωB97M-V": 1.497, "Hartree–Fock": 1.563, "MP2": 1.491, "CCSD(T)": 1.506, "ZBL": 1.68, "Kr–C": 1.644, "Molière": 1.71}, "formulas'_errors_in_%_of_r²SCAN's_distance": {"ZBL": 12.0, "Kr–C": 9.6, "Molière": 14.0}, "of_the_methods_but_Hartree–Fock": {"spread_in_%_of_r²SCAN's_distance": 2.3, "against_ZBL": "all stop the atoms closer together"}}, {"energy_eV": 30, "distance_Å": {"r²SCAN": 1.278, "LDA": 1.263, "PBE0": 1.277, "ωB97M-V": 1.277, "Hartree–Fock": 1.308, "MP2": 1.274, "CCSD(T)": 1.279, "ZBL": 1.335, "Kr–C": 1.33, "Molière": 1.408}, "formulas'_errors_in_%_of_r²SCAN's_distance": {"ZBL": 4.5, "Kr–C": 4.1, "Molière": 10.2}, "of_the_methods_but_Hartree–Fock": {"spread_in_%_of_r²SCAN's_distance": 1.2, "against_ZBL": "all stop the atoms closer together"}}, {"energy_eV": 100, "distance_Å": {"r²SCAN": 1.016, "LDA": 1.008, "PBE0": 1.015, "ωB97M-V": 1.015, "Hartree–Fock": 1.027, "MP2": 1.014, "CCSD(T)": 1.016, "ZBL": 1.007, "Kr–C": 1.011, "Molière": 1.092}, "formulas'_errors_in_%_of_r²SCAN's_distance": {"ZBL": -0.9, "Kr–C": -0.5, "Molière": 7.5}, "of_the_methods_but_Hartree–Fock": {"spread_in_%_of_r²SCAN's_distance": 0.7, "against_ZBL": "all stop the atoms farther apart"}}, {"energy_eV": 300, "distance_Å": {"r²SCAN": 0.758, "LDA": 0.754, "PBE0": 0.757, "ωB97M-V": 0.757, "Hartree–Fock": 0.762, "MP2": 0.757, "CCSD(T)": 0.758, "ZBL": 0.749, "Kr–C": 0.754, "Molière": 0.821}, "formulas'_errors_in_%_of_r²SCAN's_distance": {"ZBL": -1.1, "Kr–C": -0.5, "Molière": 8.4}, "of_the_methods_but_Hartree–Fock": {"spread_in_%_of_r²SCAN's_distance": 0.4, "against_ZBL": "all stop the atoms farther apart"}}, {"energy_eV": 1000, "distance_Å": {"r²SCAN": 0.519, "LDA": 0.517, "PBE0": 0.518, "ωB97M-V": 0.519, "Hartree–Fock": 0.52, "MP2": 0.518, "CCSD(T)": 0.519, "ZBL": 0.513, "Kr–C": 0.518, "Molière": 0.554}, "formulas'_errors_in_%_of_r²SCAN's_distance": {"ZBL": -1.0, "Kr–C": -0.1, "Molière": 6.9}, "of_the_methods_but_Hartree–Fock": {"spread_in_%_of_r²SCAN's_distance": 0.2, "against_ZBL": "all stop the atoms farther apart"}}, {"energy_eV": 3000, "distance_Å": {"r²SCAN": 0.3458, "LDA": 0.3452, "PBE0": 0.3457, "ωB97M-V": 0.3458, "Hartree–Fock": 0.3462, "MP2": 0.3458, "CCSD(T)": 0.3459, "ZBL": 0.3438, "Kr–C": 0.3461, "Molière": 0.3544}, "formulas'_errors_in_%_of_r²SCAN's_distance": {"ZBL": -0.6, "Kr–C": 0.1, "Molière": 2.5}, "of_the_methods_but_Hartree–Fock": {"spread_in_%_of_r²SCAN's_distance": 0.2, "against_ZBL": "all stop the atoms farther apart"}}]}, "momentum_transfer_cross_section": {"about": "The classical scattering integral of 1 − cos θ over the impact area, at that energy in the centre-of-mass frame, by our own quadrature. A calculated curve counts only where it's positive, so the pair's attraction is left out. The nuclear stopping is the energy that the moving atom loses to one at rest, integrated over the impact area, and so is that area times half its loss in a head-on collision. It's for the elements' mean masses, and leaves out electronic stopping.", "values": [{"energy_eV": 100, "area_Å²": {"r²SCAN": 3.79, "LDA": 3.73, "PBE0": 3.79, "ωB97M-V": 3.79, "MP2": 3.78, "CCSD(T)": 3.8, "ZBL": 3.8, "Kr–C": 3.82, "Molière": 4.4}, "formulas'_errors_in_%_of_r²SCAN's_area": {"ZBL": 0.1, "Kr–C": 0.8, "Molière": 16.0}, "nuclear_stopping": {"Si on Nb": {"energy_in_the_laboratory_eV": 130, "eV_Å²": {"r²SCAN": 176.0, "ZBL": 176.0}}, "Nb on Si": {"energy_in_the_laboratory_eV": 431, "eV_Å²": {"r²SCAN": 582.0, "ZBL": 583.0}}}}, {"energy_eV": 300, "area_Å²": {"r²SCAN": 2.26, "LDA": 2.24, "PBE0": 2.26, "ωB97M-V": 2.26, "MP2": 2.26, "CCSD(T)": 2.26, "ZBL": 2.17, "Kr–C": 2.2, "Molière": 2.6}, "formulas'_errors_in_%_of_r²SCAN's_area": {"ZBL": -4.2, "Kr–C": -2.8, "Molière": 15.0}, "nuclear_stopping": {"Si on Nb": {"energy_in_the_laboratory_eV": 391, "eV_Å²": {"r²SCAN": 315.0, "ZBL": 302.0}}, "Nb on Si": {"energy_in_the_laboratory_eV": 1292, "eV_Å²": {"r²SCAN": 1040.0, "ZBL": 1000.0}}}}, {"energy_eV": 1000, "area_Å²": {"r²SCAN": 1.09, "LDA": 1.08, "PBE0": 1.09, "ωB97M-V": 1.09, "MP2": 1.09, "CCSD(T)": 1.09, "ZBL": 1.07, "Kr–C": 1.09, "Molière": 1.27}, "formulas'_errors_in_%_of_r²SCAN's_area": {"ZBL": -1.9, "Kr–C": -0.2, "Molière": 17.0}, "nuclear_stopping": {"Si on Nb": {"energy_in_the_laboratory_eV": 1302, "eV_Å²": {"r²SCAN": 505.0, "ZBL": 496.0}}, "Nb on Si": {"energy_in_the_laboratory_eV": 4308, "eV_Å²": {"r²SCAN": 1670.0, "ZBL": 1640.0}}}}, {"energy_eV": 3000, "area_Å²": {"r²SCAN": 0.519, "LDA": 0.517, "PBE0": 0.518, "ωB97M-V": 0.519, "MP2": 0.519, "CCSD(T)": 0.519, "ZBL": 0.505, "Kr–C": 0.514, "Molière": 0.565}, "formulas'_errors_in_%_of_r²SCAN's_area": {"ZBL": -2.7, "Kr–C": -0.9, "Molière": 8.9}, "nuclear_stopping": {"Si on Nb": {"energy_in_the_laboratory_eV": 3907, "eV_Å²": {"r²SCAN": 722.0, "ZBL": 703.0}}, "Nb on Si": {"energy_in_the_laboratory_eV": 12924, "eV_Å²": {"r²SCAN": 2390.0, "ZBL": 2330.0}}}}]}, "electronic_states": {"about": "In r²SCAN. The screening is the energy as a share of the bare nuclei's repulsion. The spin is the excess of electrons with one spin over those with the other, or 2S. Where S² is well over S(S + 1), the determinant mixes several spin states, and its spin needn't be the true ground state's. Other methods' spins are given where their lowest configuration's differs. A dipole is positive if the second atom's end is. The next configuration's energy is over the lowest's, and is given only where one that was run lies within 1 eV. It has to differ in its numbers of σ, π, δ or φ electrons, or of doubly filled orbitals.", "values": [{"distance_Å": 0.2, "screening": 0.255, "electrons": "23 σ, 24 π, 8 δ", "spin": 1, "S²": 0.75, "highest_filled_level_eV": -2.72, "dipole_D": -1.62, "next_configuration_eV": 0.53, "starts_tried": 5}, {"distance_Å": 0.25, "screening": 0.196, "electrons": "23 σ, 24 π, 8 δ", "spin": 1, "S²": 0.75, "highest_filled_level_eV": -2.66, "dipole_D": -2.36, "next_configuration_eV": 0.61, "starts_tried": 6}, {"distance_Å": 0.3, "screening": 0.153, "electrons": "23 σ, 24 π, 8 δ", "spin": 1, "S²": 0.75, "highest_filled_level_eV": -2.65, "dipole_D": -3.02, "next_configuration_eV": 0.72, "starts_tried": 6}, {"distance_Å": 0.35, "screening": 0.123, "electrons": "23 σ, 24 π, 8 δ", "spin": 1, "S²": 0.75, "highest_filled_level_eV": -2.73, "dipole_D": -3.12, "next_configuration_eV": 0.91, "starts_tried": 6}, {"distance_Å": 0.4, "screening": 0.102, "electrons": "23 σ, 24 π, 8 δ", "spin": 1, "S²": 0.75, "highest_filled_level_eV": -2.89, "dipole_D": -3.09, "starts_tried": 7}, {"distance_Å": 0.45, "screening": 0.0836, "electrons": "23 σ, 24 π, 8 δ", "spin": 1, "S²": 0.75, "highest_filled_level_eV": -3.88, "dipole_D": 2.16, "starts_tried": 9}, {"distance_Å": 0.5, "screening": 0.0677, "electrons": "24 σ, 23 π, 8 δ", "spin": 1, "S²": 0.76, "highest_filled_level_eV": -4.19, "dipole_D": 4.47, "starts_tried": 12}, {"distance_Å": 0.6, "screening": 0.0457, "electrons": "24 σ, 23 π, 8 δ", "spin": 1, "S²": 0.76, "highest_filled_level_eV": -3.67, "dipole_D": 5.37, "starts_tried": 13}, {"distance_Å": 0.7, "screening": 0.0327, "electrons": "24 σ, 23 π, 8 δ", "spin": 1, "S²": 0.76, "highest_filled_level_eV": -3.68, "dipole_D": 4.71, "starts_tried": 14}, {"distance_Å": 0.8, "screening": 0.0243, "electrons": "24 σ, 23 π, 8 δ", "spin": 1, "S²": 0.76, "highest_filled_level_eV": -4.01, "dipole_D": 3.27, "starts_tried": 15}, {"distance_Å": 0.9, "screening": 0.018, "electrons": "24 σ, 24 π, 7 δ", "spin": 1, "S²": 0.75, "highest_filled_level_eV": -4.52, "dipole_D": 2.34, "next_configuration_eV": 0.8, "starts_tried": 14}, {"distance_Å": 1.0, "screening": 0.013, "electrons": "24 σ, 24 π, 7 δ", "spin": 1, "S²": 0.76, "highest_filled_level_eV": -3.36, "dipole_D": 2.05, "next_configuration_eV": 0.65, "starts_tried": 16}, {"distance_Å": 1.1, "screening": 0.00912, "electrons": "25 σ, 24 π, 6 δ", "spin": 3, "S²": 3.76, "highest_filled_level_eV": -3.72, "dipole_D": 2.16, "next_configuration_eV": 0.45, "starts_tried": 16}, {"distance_Å": 1.2, "screening": 0.00626, "electrons": "25 σ, 24 π, 6 δ", "spin": 3, "S²": 3.76, "highest_filled_level_eV": -3.91, "dipole_D": 2.58, "starts_tried": 34}, {"distance_Å": 1.3, "screening": 0.00425, "electrons": "25 σ, 24 π, 6 δ", "spin": 3, "S²": 3.76, "highest_filled_level_eV": -3.72, "dipole_D": 2.68, "starts_tried": 33}, {"distance_Å": 1.4, "screening": 0.00283, "electrons": "25 σ, 24 π, 6 δ", "spin": 3, "S²": 3.76, "highest_filled_level_eV": -3.32, "dipole_D": 2.59, "next_configuration_eV": 0.33, "starts_tried": 41}, {"distance_Å": 1.5, "screening": 0.00181, "electrons": "26 σ, 24 π, 5 δ", "spin": 3, "S²": 3.77, "highest_filled_level_eV": -3.64, "dipole_D": 0.91, "spin_in_other_methods": {"ωB97M-V": 1, "CCSD(T)": "1, though it failed on another state, which may be lower"}, "next_configuration_eV": 0.05, "starts_tried": 46}, {"distance_Å": 1.6, "screening": 0.00101, "electrons": "26 σ, 24 π, 5 δ", "spin": 3, "S²": 3.77, "highest_filled_level_eV": -4.06, "dipole_D": 0.62, "spin_in_other_methods": {"ωB97M-V": 1}, "next_configuration_eV": 0.36, "starts_tried": 43}, {"distance_Å": 1.8, "screening": -7.18e-06, "electrons": "26 σ, 24 π, 5 δ", "spin": 3, "S²": 3.78, "highest_filled_level_eV": -4.38, "dipole_D": 1.59, "spin_in_other_methods": {"MP2": 1}, "next_configuration_eV": 0.83, "starts_tried": 42}, {"distance_Å": 2.0, "screening": -0.000521, "electrons": "26 σ, 24 π, 5 δ", "spin": 3, "S²": 3.83, "highest_filled_level_eV": -4.56, "dipole_D": 2.3, "spin_in_other_methods": {"MP2": 1}, "next_configuration_eV": 0.69, "starts_tried": 46}]}, "convergence_with_the_basis": [{"distance_Å": 0.35, "r²SCAN_eV": {"double_zeta": 2935.7, "triple_zeta": 2912.9, "quadruple_zeta": 2910.3}, "triple_over_quadruple_in_%": 0.1}, {"distance_Å": 0.8, "r²SCAN_eV": {"double_zeta": 252.6, "triple_zeta": 250.7, "quadruple_zeta": 250.2}, "triple_over_quadruple_in_%": 0.2}, {"distance_Å": 1.3, "r²SCAN_eV": {"double_zeta": 27.29, "triple_zeta": 27.0, "quadruple_zeta": 26.93}, "triple_over_quadruple_in_%": 0.3}, {"distance_Å": 1.6, "r²SCAN_eV": {"double_zeta": 5.399, "triple_zeta": 5.242, "quadruple_zeta": 5.212}, "triple_over_quadruple_in_%": 0.6}], "against_VASP": {"about": "How close VASP's PAW files can come. These are other runs than those above: r²SCAN without spin and with Fermi smearing of 0.3 eV, for the pair and its atoms, so that both codes treat spin and occupations alike. The values are free energies. VASP had its PBE-made files, a cubic box of 11 Å and the stated cutoff. Its error is against PySCF with all electrons, and includes those of its frozen cores, its overlapping spheres, its cutoff and its box, and that of PySCF's basis. The box's reached 3.5% in tests with Cs, at 3 eV. VASP's error is given as a percentage only where the all-electron repulsion is over 3 eV. A null is a run that didn't converge or finish, as VASP's may not where its spheres overlap far.", "values": [{"distance_Å": 0.8, "all_electrons_eV": 248.4, "VASP_eV": {"Si and Nb_pv at 400 eV": 118.4, "Si and Nb_sv at 400 eV": 174.0, "Si_sv_GW and Nb_sv_GW at 900 eV": 265.8}, "error_in_%": {"Si and Nb_pv at 400 eV": -52.3, "Si and Nb_sv at 400 eV": -29.9, "Si_sv_GW and Nb_sv_GW at 900 eV": 7.0}}, {"distance_Å": 0.9, "all_electrons_eV": 163.1, "VASP_eV": {"Si and Nb_pv at 400 eV": 82.89, "Si and Nb_sv at 400 eV": 122.4, "Si_sv_GW and Nb_sv_GW at 900 eV": 169.0}, "error_in_%": {"Si and Nb_pv at 400 eV": -49.2, "Si and Nb_sv at 400 eV": -24.9, "Si_sv_GW and Nb_sv_GW at 900 eV": 3.6}}, {"distance_Å": 1.0, "all_electrons_eV": 105.1, "VASP_eV": {"Si and Nb_pv at 400 eV": 59.1, "Si and Nb_sv at 400 eV": 83.92, "Si_sv_GW and Nb_sv_GW at 900 eV": 107.9}, "error_in_%": {"Si and Nb_pv at 400 eV": -43.8, "Si and Nb_sv at 400 eV": -20.1, "Si_sv_GW and Nb_sv_GW at 900 eV": 2.7}}, {"distance_Å": 1.1, "all_electrons_eV": 66.63, "VASP_eV": {"Si and Nb_pv at 400 eV": 42.31, "Si and Nb_sv at 400 eV": 56.16, "Si_sv_GW and Nb_sv_GW at 900 eV": 68.26}, "error_in_%": {"Si and Nb_pv at 400 eV": -36.5, "Si and Nb_sv at 400 eV": -15.7, "Si_sv_GW and Nb_sv_GW at 900 eV": 2.4}}, {"distance_Å": 1.2, "all_electrons_eV": 41.74, "VASP_eV": {"Si and Nb_pv at 400 eV": 29.94, "Si and Nb_sv at 400 eV": 36.72, "Si_sv_GW and Nb_sv_GW at 900 eV": 42.51}, "error_in_%": {"Si and Nb_pv at 400 eV": -28.3, "Si and Nb_sv at 400 eV": -12.0, "Si_sv_GW and Nb_sv_GW at 900 eV": 1.8}}, {"distance_Å": 1.3, "all_electrons_eV": 25.71, "VASP_eV": {"Si and Nb_pv at 400 eV": 20.59, "Si and Nb_sv at 400 eV": 23.37, "Si_sv_GW and Nb_sv_GW at 900 eV": 26.02}, "error_in_%": {"Si and Nb_pv at 400 eV": -19.9, "Si and Nb_sv at 400 eV": -9.1, "Si_sv_GW and Nb_sv_GW at 900 eV": 1.2}}, {"distance_Å": 1.4, "all_electrons_eV": 15.24, "VASP_eV": {"Si and Nb_pv at 400 eV": 13.45, "Si and Nb_sv at 400 eV": 14.24, "Si_sv_GW and Nb_sv_GW at 900 eV": 15.38}, "error_in_%": {"Si and Nb_pv at 400 eV": -11.7, "Si and Nb_sv at 400 eV": -6.5, "Si_sv_GW and Nb_sv_GW at 900 eV": 0.9}}, {"distance_Å": 1.5, "all_electrons_eV": 8.298, "VASP_eV": {"Si and Nb_pv at 400 eV": 7.992, "Si and Nb_sv at 400 eV": 7.938, "Si_sv_GW and Nb_sv_GW at 900 eV": 8.368}, "error_in_%": {"Si and Nb_pv at 400 eV": -3.7, "Si and Nb_sv at 400 eV": -4.3, "Si_sv_GW and Nb_sv_GW at 900 eV": 0.9}}, {"distance_Å": 1.6, "all_electrons_eV": 3.591, "VASP_eV": {"Si and Nb_pv at 400 eV": 3.808, "Si and Nb_sv at 400 eV": 3.501, "Si_sv_GW and Nb_sv_GW at 900 eV": 3.628}, "error_in_%": {"Si and Nb_pv at 400 eV": 6.1, "Si and Nb_sv at 400 eV": -2.5, "Si_sv_GW and Nb_sv_GW at 900 eV": 1.0}}, {"distance_Å": 1.8, "all_electrons_eV": -1.76, "VASP_eV": {"Si and Nb_pv at 400 eV": -1.514, "Si and Nb_sv at 400 eV": -1.74, "Si_sv_GW and Nb_sv_GW at 900 eV": -1.745}}, {"distance_Å": 2.0, "all_electrons_eV": -3.942, "VASP_eV": {"Si and Nb_pv at 400 eV": -3.82, "Si and Nb_sv at 400 eV": -3.921, "Si_sv_GW and Nb_sv_GW at 900 eV": -3.933}}]}, "run_times": ["a free atom's levels in PySCF, in r²SCAN and then Hartree–Fock, to choose its frozen core, 2 runs (1 atoms): 2 to 13 s each on 16 vCPUs (AMD EPYC).", "all-electron runs of a free atom in PySCF: a search of its configurations in r²SCAN, and then LDA, PBE0, ωB97M-V, Hartree–Fock, MP2 and CCSD(T), 2 runs (1 atoms): 12 to 364 s each on 16 vCPUs (AMD EPYC).", "all-electron runs of the pair at each distance in PySCF: a search of its configurations in r²SCAN, and then LDA, PBE0, ωB97M-V, Hartree–Fock, MP2 and CCSD(T) (2 atoms): 5,836 s on 32 vCPUs (Intel Xeon).", "a search of the pair's configurations, in all-electron Hartree–Fock in PySCF (2 atoms): 898 s on 16 vCPUs (AMD EPYC).", "all-electron runs of a free atom in PySCF, from each high-spin filling of its s and d orbitals: r²SCAN, LDA, PBE0, ωB97M-V, Hartree–Fock, MP2 and CCSD(T) (1 atoms): 454 s on 16 vCPUs (Intel Xeon).", "all-electron r²SCAN single points without spin in PySCF, of the pair and its atoms (2 atoms): 126 s on 16 vCPUs (Intel Xeon)."]}